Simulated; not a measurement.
{"formula": "CaAgCrF6", "space_group": "P-31c", "property": "lattice thermal conductivity", "of": {"temperature_K": 300}, "method": {"name": "harmonic phonons by finite displacements in r²SCAN+U", "program": "Our DFT code for the forces and phonopy 4.13 for the interpolation, with our own scripts for the force constants and sums", "known_error": "In our tests of r²SCAN, 11 of 136 crystals with a measured structure had an imaginary mode, and in 7 crystals whose lowest mode was at 20i to 73i cm⁻¹, VASP's lay within 9 cm⁻¹ of it."}, "notes": ["The remaining notes are on the crystal's structure and ground state.", "In our tests on five chlorides and bromides, the gap in r²SCAN with a U was up to 1.5 eV too narrow. We have tested no fluoride, whose gap may be several eV too narrow.", "r²SCAN+U can choose the wrong magnetic order, or give one to a crystal that really has none."], "caution": "Some of these results are doubtful; see the notes after them.", "structure": {"cell": {"a": 5.682, "c": 9.343}, "sites": [["Ag", "2b", 0, 0, 0], ["Ca", "2c", "1/3", "2/3", 0.25], ["Cr", "2d", "2/3", "1/3", 0.25], ["F", "12i", 0.0453, 0.3896, 0.6376]], "relaxed_in": "r²SCAN+U (U = 1 eV on Cr)", "starting_structure": "a calculated one from the Alexandria database"}, "values": {"conductivity_W_per_m_K": null}, "ground_state": {"method": "r²SCAN+U", "program": "our DFT code", "energy_above_hull_meV_per_atom": 50, "magnetic_order": "ferromagnetic", "kind_of_order_is_decided_in_this_method": false}, "notes_on_the_results": {"notes": ["No conductivity was calculated, since the Boltzmann equation needs every phonon to be real.", "There are imaginary modes at 1 of the 4 wavevectors that were calculated. The lowest calculated mode is 17i cm⁻¹ at M. It has 42% of its kinetic energy on Ag, 31% on Ca and 26% on F. Ca moves furthest. So the crystal would probably distort at 0 K, unless zero-point motion prevents it. Heat can make such a structure stable, which harmonic phonons can't show.", "The remaining notes are on the crystal's structure and ground state.", "The magnetic order is undecided, since the lowest states are too close to rank with confidence.", "The gap depends on the order: in r²SCAN+U and on the same k-points, another state, with opposed spins and no net moment, has a gap that is 0.22 eV wider."]}, "run_times": {"this_property": ["Our DFT code, r²SCAN+U single point (18 atoms, 96 k-points, spin-polarised): 31 s on 4 vCPUs (AMD EPYC).", "Our DFT code, r²SCAN+U single point, 47 runs (spin-polarised): from 21 s (18 atoms, 96 k-points) to 74 s (36 atoms, 48 k-points) on 16 vCPUs (AMD EPYC), summing to 39 min.", "Our DFT code, PBEsol+U single point, 2 runs (18 atoms, spin-polarised): 12 s (48 k-points) and 20 s (196 k-points) on 4 vCPUs (AMD EPYC).", "Our DFT code, PBEsol+U relaxation (18 atoms, 48 k-points, spin-polarised, 6 steps): 19 s on 4 vCPUs (AMD EPYC).", "Our DFT code, PBEsol+U single point with band energies, 3 runs (18 atoms, 196 k-points, spin-polarised): from 12 s (bands at 28 k-points) to 20 s (bands at 42 k-points) on 16 vCPUs (AMD EPYC), summing to 49 s.", "Our DFT code, PBEsol+U DFPT permittivity and Born charges with their ground state (18 atoms, 75 k-points, further k-points of its own for the field's response, spin-polarised): 32 s on 16 vCPUs (AMD EPYC).", "phonopy, phonon spectrum and thermal properties from given force constants (18 atoms): 6 s on 4 vCPUs (AMD EPYC).", "phonopy, phonon density of states from given force constants (18 atoms): 3 s on 4 vCPUs (AMD EPYC).", "Together these used 11 vCPU-hours."]}}